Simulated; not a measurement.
{"formula": "Ca2Sc3Ge4", "space_group": "Pnma", "property": "electric field gradients and quadrupole couplings", "method": {"name": "r²SCAN", "program": "dft", "known_error": "In our tests on 74 crystals, 83 quadrupole couplings of various elements lay typically 10% from the measured ones, and within 25% four times in five, though small ones can be far off."}, "notes": ["The gradients are for atoms at rest. Vzz is the tensor's principal value of largest size. A coupling is the size of eQVzz/h, for the isotope's tabulated quadrupole moment Q (Stone, IAEA, INDC(NDS)-0833, 2021). A site's number counts its element's sites in the structure's order."], "caution": "Some of these results are doubtful; see the notes after them.", "values": {"sites": {"Ca": {"Vzz_1e21_V_per_m2": 1.56, "asymmetry": 0.42, "isotope": "43Ca", "quadrupole_coupling_size_MHz": 1.54, "highest_NQR_line_MHz": 0.323}, "Sc1": {"Vzz_1e21_V_per_m2": -1.9, "asymmetry": 0.27, "Vzz_axis": "towards a neighbouring Ge", "isotope": "45Sc", "quadrupole_coupling_size_MHz": 10.1, "highest_NQR_line_MHz": 2.15}, "Sc2": {"Vzz_1e21_V_per_m2": 1.84, "asymmetry": 0.38, "Vzz_axis": "at 38° to its shortest bond (to Ge)", "isotope": "45Sc", "quadrupole_coupling_size_MHz": 9.79, "highest_NQR_line_MHz": 2.07}, "Ge1": {"Vzz_1e21_V_per_m2": 14.0, "asymmetry": 0.04, "isotope": "73Ge", "quadrupole_coupling_size_MHz": 66.1, "highest_NQR_line_MHz": 11.0}, "Ge2": {"Vzz_1e21_V_per_m2": 8.51, "asymmetry": 0.09, "isotope": "73Ge", "quadrupole_coupling_size_MHz": 40.3, "highest_NQR_line_MHz": 6.72}, "Ge3": {"Vzz_1e21_V_per_m2": 12.5, "asymmetry": 0.26, "isotope": "73Ge", "quadrupole_coupling_size_MHz": 59.1, "highest_NQR_line_MHz": 9.8}}}, "structure": {"cell": {"a": 7.172, "b": 14.337, "c": 7.595}, "sites": [["Ca", "8d", 0.0096, 0.094, 0.178], ["Sc", "4c", 0.3465, 0.25, 0.009], ["Sc", "8d", 0.1792, 0.1242, 0.6679], ["Ge", "4c", 0.2175, 0.25, 0.3744], ["Ge", "4c", 0.48, 0.25, 0.631], ["Ge", "8d", 0.1554, 0.543, 0.4616]], "relaxed_in": "r²SCAN", "starting_structure": "a guess, made by putting other elements into another crystal's structure, and relaxing or resizing it with learned potentials"}, "ground_state": {"method": "r²SCAN", "program": "dft", "energy_above_hull_meV_per_atom": 0, "magnetic_order": "none"}, "notes_on_the_results": {"notes": ["At Ca, Ge1, Ge2 and Ge3, a coarser mesh of k-points may change the gradient by up to a quarter, or by 0.04 × 10²¹ V/m² where it is small."]}, "run_times": {"this_property": ["r²SCAN single point with electric field gradients, 2 runs (36 atoms): 34 s (64 k-points) and 48 s (144 k-points) on 16 vCPUs (Intel Xeon)."]}}